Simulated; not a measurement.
{"film": "silicon-rich hydrogenated amorphous silicon nitride (SiN:H) with 13% H", "gas": "NH₃", "method": "Plane-wave PAW DFT in VASP 6.6.1, at Γ, in fixed periodic cells with one neutral molecule or atom of the gas. The learned potential PET-MAD-S 1.6, with D3, proposed the sites and paths, and chose the optimiser's steps. Any structure here was then relaxed on r²SCAN+rVV10's own forces, with a cutoff of 400 eV and VASP's standard PAW datasets for most non-metals. Those settings also gave the vibrations, and leave multiple bonds such as N₂'s about 1% too long. Energies are single points at those structures, with more accurate datasets and a cutoff of 600 eV, in r²SCAN+rVV10, rev-vdW-DF2, PBE0-D3(BJ) and r²SCAN. The last lacks long-range dispersion, and any of them may prefer another site or path than the first's. Spin is assumed to be absent. Energies have no zero-point or thermal term, unless they say so.", "cells": "The film is modelled by 5 periodic cells, with no surface, which were chosen from 12 for a low energy and a wide gap. Each was built from chosen groups, with no dangling bond, by Wooten, Winer and Weaire's bond switching on our own rough springs, at a chosen 2.6 g/cm³, so its chemistry is assumed, and a deposited film has more defects. The learned potential PET-MAD-S 1.6 then relaxed each, with or without a brief anneal, and kept whichever of 50 or more local disturbances lowered it, and r²SCAN+rVV10 relaxed it to zero stress. This case tried 5 of them, with their atoms relaxed again in VASP.", "check_against_measurements": "This case has no verdict of its own. r²SCAN+rVV10's medians, with zero-point energy, were compared with measurements by marks that were set beforehand. Plain, melt-quenched amorphous SiO₂ passes, against silica glass. For He, Ne, H₂, O₂, Ar and N₂ the barriers to diffusion are off by 0.11 eV (14%) on average, and the permeabilities, at 200 to 1,000 °C, by a factor of 5. With Kr too, the permeabilities' activation energies are off by 0.16 eV (19%). Ar's barriers are too high, and O₂'s and N₂'s too low. SiO₂ of ordinary density that was built by bond switching is too open: its permeabilities are about 30 times too high, and their activation energies just miss their mark of 25%. A looser set of four barriers to diffusion, whose real films may differ from these cells, is off by 44%, and misses its mark of 35%. He's in amorphous ZrSiO₄ is within 1%, and water's is too low by under 10% in SiO₂ and by about a quarter in porous SiCOH, but H₂'s in hydrogenated carbon is six times too high. Against membranes that probably have pores or defects, with no mark, the activation energies of He and H₂ in SiC:H are six to eight times too high, and in the most methylated SiCOH, He's is about 20% too high and CO₂'s a third of the measured one. So a deposited film may pass a gas far more easily than these cells do.", "known_errors": "These are of the barrier to permeation in r²SCAN+rVV10, with percentages of the values' mean size. A case's cells scatter by 0.42 eV (37%) on average, as a standard deviation, so a median of five is itself rough. In cells of 22 films, nearly all of light elements, eight k-points or single points in a second code (our DFT code) each moved it by under 0.01 eV (under 1%) on average. Relaxing at the final settings moved it by 0.02 eV (1%), mostly through one cell that fell by a fifth. In the learned potential, eight copies of the cell with one molecule lowered it by 0.04 eV (3%) on average, and by up to 0.12 eV, in the 20 that converged. A harder search from another seed gave the same value, to 0.03 eV, in 24 of 28 cells, a lower one in two, a higher one in one, and no path in one. ", "film_alone": {"atoms_in_a_cell": {"Si": 52, "N": 56, "H": 16}, "density_g_per_cm3": 2.62, "median_gap_at_Γ_eV": {"r²SCAN+rVV10": 2.65, "rev-vdW-DF2": 2.35, "PBE0-D3(BJ)": 4.08, "r²SCAN": 2.67}}, "definitions": "A cell's path is the lowest that was found on which the gas can go on without end, in any one direction, through the periodic film. A window is a narrow place between two voids, and a top is a maximum of the energy along a path. The barrier to permeation is the highest top's energy minus the free gas's, and is negative where the whole path lies below that. The barrier to diffusion is that top's energy minus the cell's lowest site's, for a gas that has come to equilibrium among the sites. The gas has to stay whole, with no new covalent bond, though it may bind to a metal's ion, and H₂O, NH₃, HF and H₂ to any cation. Nothing here includes pinholes, cracks, grain boundaries, pores wider than a cell or transport after a reaction, any of which can carry far more in a real film. The potential searched the windows, dropping any hop in which the gas reacts, and it alone shows that a path joins up. DFT converged those of its tops that could be the highest, and their rivals, and then relaxed to both sides of the highest. A ring is a loop of the film's bonds at that top. The gas is followed in straight lines from the top to the minima on both sides, and may cross the smallest ring well before or after the top, which counts only if that ring is still whole. A larger ring is also named if one was found around the gas at the top. A top's lowest vibration is taken for the one along the path, and is left out. The gas's vibrations are harmonic, with the film held. One whose force constant is negative or under 0.05 eV/Å² is listed as soft, and is raised to that wherever it's used. The film's strain energy is that of its atoms as they stand, with the gas taken away, minus the relaxed film's. Two of the film's atoms count as bonded up to 0.33 Å beyond their covalent radii's sum, but not a metal to a metal, Si or Ge, nor two cations that only share an edge. A bond is listed as broken or made only if their distance also changes by more than 0.5 Å.", "cells_with_a_value": 5, "doubts": ["Some of these results are doubtful; see the notes after them."], "median_barrier_to_permeation_eV": {"r²SCAN+rVV10": 3.23, "rev-vdW-DF2": 3.37, "PBE0-D3(BJ)": 2.91, "r²SCAN": 3.47}, "methods_with_dispersion_agree_on_that": {"on_the_sign": true, "spread_eV": 0.46, "as_a_percent_of_r²SCAN+rVV10's": 14}, "median_barrier_to_diffusion_eV": {"r²SCAN+rVV10": 3.8, "rev-vdW-DF2": 3.84, "PBE0-D3(BJ)": 3.55, "r²SCAN": 3.81}, "r²SCAN+rVV10's_medians_with_the_gas's_zero-point_energy_eV": {"permeation": 3.37, "diffusion": 3.87}, "rough_permeability": {"about": "By transition-state theory at each cell's highest top alone: (kT/h) × (q_top/q_gas) × exp(−E/kT) × L²/(3V) ÷ RT. E is the barrier to permeation with no zero-point energy, L the path's repeat and V the cell's volume. q_top is the partition function of the gas's vibrations there, less the lowest, and q_gas the free ideal gas's in a unit volume, both from the bottoms of their wells. Every method takes r²SCAN+rVV10's vibrations. For a dilute gas, the flux through a film is this times the difference in pressure, divided by the thickness. It leaves out other paths and tops, tunnelling, the film's own motion and any change in the film on heating. It's therefore uncertain by a power of ten at best, and by many where the barrier is high, the film is cold or the cells differ. At 25 °C the median cell's lowest site would be half full at about 1e5 Pa, above which the gas isn't dilute and this may not hold.", "median_log10_of_mol_per_m_s_Pa": {"25 °C": {"r²SCAN+rVV10": -72.6, "rev-vdW-DF2": -74.8, "PBE0-D3(BJ)": -67.1, "r²SCAN": -76.7}, "200 °C": {"r²SCAN+rVV10": -51.8, "rev-vdW-DF2": -53.2, "PBE0-D3(BJ)": -48.3, "r²SCAN": -54.4}, "400 °C": {"r²SCAN+rVV10": -41.3, "rev-vdW-DF2": -42.3, "PBE0-D3(BJ)": -38.8, "r²SCAN": -43.1}}, "r²SCAN+rVV10's_in_each_cell": {"25 °C": [-72.6, -91.8, -71.9, -74.9, -48.5], "200 °C": [-51.8, -63.9, -51.3, -53.4, -36.5], "400 °C": [-41.3, -49.7, -40.8, -42.5, -30.4]}}, "by_cell": {"cell 1": {"search": "The potential tried 72 windows and relaxed 132 hops among 79 sites, in 72,523 force calls. The path repeats after 11.2 Å. DFT was run at 4 of its 12 tops, and at 12 of rival paths. It found a dip beside the highest, and so searched on beyond that.", "highest_top": {"energy_above_the_free_gas_eV": {"r²SCAN+rVV10": 3.23, "rev-vdW-DF2": 3.37, "PBE0-D3(BJ)": 2.91, "r²SCAN": 3.47}, "r²SCAN+rVV10": {"it_is": "a converged saddle", "zero-point_energy_above_the_free_gas's_eV": 0.14, "gas's_wavenumbers_per_cm": [270, 360, 710, 880, 910, 1380, 1390, 1590, 3010, 3300, 3430], "gas's_bonds_Å": [1.022, 1.025, 1.041], "nearest_contacts_Å": "H···H 1.31, N···Si 1.77, H···N 1.82, H···H 1.86, H···Si 2.17, H···N 2.18", "gas's_Bader_charge": -0.09, "from_its_centre_to_the_untouched_film's_nearest_atom_Å": 1.57, "film's_largest_move_Å": "H 2.05", "film's_strain_energy_eV": 4.59, "film's_bonds_changed": {"broken": {"Si–N": 1}, "made": {"Si–N": 1}}, "gas's_atoms_from_its_centre_Å": "N -0.07 0.00 -0.01; H 0.50 0.82 -0.32; H 0.05 -0.10 1.00; H 0.38 -0.77 -0.52", "film's_atoms_within_4_Å_of_that_centre": "Si -1.82 0.11 -0.25; H 1.47 1.69 -0.47; H 1.75 -0.43 1.69; N -2.07 -0.50 1.33; N 1.37 -0.62 -2.03; H 1.57 1.57 1.50; N -1.99 1.73 -0.82; N 1.32 -2.61 0.34; Si 1.46 -1.85 1.89; Si 2.01 -2.03 -1.18; N -2.82 -0.92 -1.15; Si 0.92 2.98 -0.92; N -0.15 -2.07 2.56; Si -1.71 -2.25 1.75; N -1.30 0.28 -3.05; Si 3.03 0.06 -1.46; Si 0.30 -0.37 -3.38; Si -1.45 1.93 -2.45; N -0.14 3.49 0.37; N 2.53 1.72 1.78; N 0.14 2.62 -2.42; Si -1.85 3.25 0.05; H 2.90 1.42 -2.13; Si -3.35 0.46 1.97; Si 3.75 1.14 0.61"}}, "barrier_to_diffusion_eV": {"r²SCAN+rVV10": 4.19, "rev-vdW-DF2": 4.24, "PBE0-D3(BJ)": 3.9, "r²SCAN": 4.14}, "the_step_across_that_top_in_r²SCAN+rVV10": {"gas's_move_Å": 0.0, "film's_largest_move_Å": 0.0}}, "cell 2": {"search": "The potential tried 70 windows and relaxed 116 hops among 75 sites, in 61,625 force calls. The path repeats after 19.3 Å. DFT was run at 4 of its 26 tops, and at 0 of rival paths.", "highest_top": {"energy_above_the_free_gas_eV": {"r²SCAN+rVV10": 4.38, "rev-vdW-DF2": 4.3, "PBE0-D3(BJ)": 4.12, "r²SCAN": 4.69}, "r²SCAN+rVV10": {"it_is": "a converged saddle", "zero-point_energy_above_the_free_gas's_eV": 0.15, "gas's_wavenumbers_per_cm": [470, 580, 650, 850, 1050, 1370, 1460, 1680, 2550, 3330, 3410], "gas's_bonds_Å": [1.022, 1.022, 1.071], "nearest_contacts_Å": "H···N 1.57, N···Si 1.82, H···N 1.95, H···Si 2.01, H···Si 2.03, H···H 2.05", "gas's_Bader_charge": -0.16, "from_its_centre_to_the_untouched_film's_nearest_atom_Å": 1.74, "film's_largest_move_Å": "H 1.08", "film's_strain_energy_eV": 3.06, "film's_bonds_changed": "none", "gas's_atoms_from_its_centre_Å": "N -0.02 0.03 -0.07; H 0.94 -0.39 0.15; H -0.10 0.75 0.65; H -0.57 -0.77 0.24", "film's_atoms_within_4_Å_of_that_centre": "Si -0.33 0.95 -1.61; N 1.47 1.43 -1.23; Si -2.29 0.14 0.82; N -1.10 -0.79 2.11; N 2.38 -0.45 0.79; N -0.57 -0.42 -2.60; N -0.08 -2.56 -0.87; Si 2.62 0.15 -0.83; Si 0.56 -1.65 -2.22; N 2.12 -1.21 -1.74; H 2.54 -1.46 0.88; N -2.67 -1.50 -0.03; Si -0.16 0.25 3.10; Si 2.19 0.39 2.28; N -1.75 1.91 -2.08; Si -1.83 -2.64 -1.00; Si -1.66 -2.36 2.51; H -3.83 0.71 -0.38; N -1.09 1.71 3.35; Si 2.03 3.02 -1.47; H -3.04 2.58 -0.20"}}, "barrier_to_diffusion_eV": {"r²SCAN+rVV10": 4.96, "rev-vdW-DF2": 4.82, "PBE0-D3(BJ)": 4.83, "r²SCAN": 4.96}}, "cell 3": {"search": "The potential tried 71 windows and relaxed 136 hops among 81 sites, in 77,085 force calls. The path repeats after 11.5 Å. DFT was run at 3 of its 13 tops, and at 13 of rival paths.", "highest_top": {"energy_above_the_free_gas_eV": {"r²SCAN+rVV10": 3.18, "rev-vdW-DF2": 3.28, "PBE0-D3(BJ)": 2.9, "r²SCAN": 3.45}, "r²SCAN+rVV10": {"it_is": "a converged saddle", "zero-point_energy_above_the_free_gas's_eV": 0.15, "gas's_wavenumbers_per_cm": [350, 370, 470, 540, 650, 1190, 1620, 1650, 3430, 3540, 3560], "gas's_bonds_Å": [1.014, 1.014, 1.014], "nearest_contacts_Å": "H···H 1.57, H···H 1.60, H···H 1.70, H···H 1.90, H···N 1.98, H···H 2.04", "gas's_Bader_charge": -0.03, "from_its_centre_to_the_untouched_film's_nearest_atom_Å": 1.47, "film's_largest_move_Å": "H 0.73", "film's_strain_energy_eV": 1.56, "film's_bonds_changed": "none", "gas's_atoms_from_its_centre_Å": "N -0.04 0.02 -0.06; H 0.90 -0.32 -0.25; H 0.11 0.79 0.58; H -0.49 -0.73 0.46", "film's_atoms_within_4_Å_of_that_centre": "H -0.05 -0.58 1.95; H -1.34 0.89 1.47; H 0.14 -1.98 -1.14; N -0.07 0.56 -2.48; H -1.29 -1.80 1.33; Si -0.10 -1.16 -2.32; N 2.58 0.43 0.51; Si -2.47 0.87 0.55; H 0.92 2.16 1.61; Si -1.46 1.40 -2.06; N -2.60 0.57 -1.13; Si 2.10 1.33 1.93; Si 0.89 -1.17 2.82; Si 2.88 1.19 -1.09; Si 1.24 1.61 -2.80; Si -2.42 -1.35 2.15; N -1.35 2.99 -1.41; N 2.20 -2.03 1.99; Si 3.29 -1.09 0.99; N -3.42 -0.44 1.15; N 1.76 0.26 3.25; N -1.59 -1.60 -3.00; N 1.13 -1.51 -3.49; N -2.99 2.52 0.66"}}, "barrier_to_diffusion_eV": {"r²SCAN+rVV10": 3.8, "rev-vdW-DF2": 3.84, "PBE0-D3(BJ)": 3.55, "r²SCAN": 3.81}, "the_step_across_that_top_in_r²SCAN+rVV10": {"gas's_move_Å": 3.6, "film's_largest_move_Å": 2.4, "smallest_ring_found_that_the_gas_passes_through": "Si₈N₇", "top_above_the_minima_on_its_two_sides,_at_the_relaxations'_settings_eV": [1.61, 3.6]}}, "cell 4": {"search": "The potential tried 71 windows and relaxed 141 hops among 96 sites, in 74,844 force calls. The path repeats after 11.4 Å. DFT was run at 1 of its 14 tops, and at 0 of rival paths.", "highest_top": {"energy_above_the_free_gas_eV": {"r²SCAN+rVV10": 3.32, "rev-vdW-DF2": 3.45, "PBE0-D3(BJ)": 3.02, "r²SCAN": 3.6}, "r²SCAN+rVV10": {"it_is": "a converged saddle", "zero-point_energy_above_the_free_gas's_eV": 0.18, "gas's_wavenumbers_per_cm": [380, 550, 730, 820, 950, 1310, 1480, 1530, 3270, 3370, 3510], "gas's_bonds_Å": [1.016, 1.019, 1.024], "nearest_contacts_Å": "N···Si 1.77, H···Si 2.03, H···N 2.12, H···N 2.14, H···N 2.15, H···N 2.18", "gas's_Bader_charge": -0.12, "from_its_centre_to_the_untouched_film's_nearest_atom_Å": 1.72, "film's_largest_move_Å": "Si 0.40", "film's_strain_energy_eV": 2.25, "film's_bonds_changed": {"broken": {"Si–Si": 1}}, "gas's_atoms_from_its_centre_Å": "N -0.01 -0.03 -0.06; H -0.87 0.36 0.32; H 0.35 -0.69 0.63; H 0.71 0.69 -0.12", "film's_atoms_within_4_Å_of_that_centre": "Si 0.08 -1.05 -1.50; N 1.44 -1.81 -0.84; N 0.82 1.32 1.92; N 0.62 0.38 -2.43; N -0.56 2.41 -0.57; N -1.29 -0.64 2.14; Si -0.90 -2.14 1.32; Si 0.61 2.06 -1.84; Si 0.11 2.70 1.03; Si -0.21 0.44 3.02; H -2.88 1.31 -0.27; Si 0.95 -3.15 0.26; N -0.77 -2.25 -2.47; Si -2.28 2.59 -0.76; N 0.55 -2.97 2.00; N 3.28 1.46 0.61; Si 2.43 2.69 -0.41; Si 2.50 1.65 2.19; Si -2.89 -0.09 2.47; H -3.20 1.26 1.98"}}, "barrier_to_diffusion_eV": {"r²SCAN+rVV10": 1.53, "rev-vdW-DF2": 1.58, "PBE0-D3(BJ)": 1.25, "r²SCAN": 1.48}}, "cell 5": {"search": "The potential tried 70 windows and relaxed 135 hops among 67 sites, in 55,260 force calls. The path repeats after 11.2 Å. DFT was run at 2 of its 7 tops, and at 0 of rival paths.", "highest_top": {"energy_above_the_free_gas_eV": {"r²SCAN+rVV10": 1.8, "rev-vdW-DF2": 1.9, "PBE0-D3(BJ)": 1.58, "r²SCAN": 2.08}, "r²SCAN+rVV10": {"it_is": "a converged saddle", "zero-point_energy_above_the_free_gas's_eV": 0.15, "gas's_wavenumbers_per_cm": [270, 340, 450, 620, 750, 1230, 1570, 1650, 3400, 3510, 3540], "gas's_bonds_Å": [1.015, 1.018, 1.021], "nearest_contacts_Å": "H···H 1.65, H···H 2.08, N···Si 2.09, H···N 2.09, H···H 2.22, H···Si 2.28", "gas's_Bader_charge": -0.03, "from_its_centre_to_the_untouched_film's_nearest_atom_Å": 1.33, "film's_largest_move_Å": "H 1.02", "film's_strain_energy_eV": 1.19, "film's_bonds_changed": "none", "gas's_atoms_from_its_centre_Å": "N 0.05 -0.01 0.04; H -0.82 -0.43 0.35; H -0.15 0.98 -0.02; H 0.25 -0.35 -0.90", "film's_atoms_within_4_Å_of_that_centre": "H -1.92 -0.25 -0.86; Si 1.32 -0.76 1.53; H 0.20 -0.33 2.42; N 0.98 -2.26 0.53; Si 2.54 1.05 0.46; H -2.09 1.80 -0.70; H -2.84 0.06 0.32; Si -2.00 -1.50 -1.58; N -0.48 2.81 0.94; N 2.60 0.69 -1.34; Si -2.13 2.09 0.75; Si 1.06 2.91 -0.08; N -2.83 0.47 1.27; N -0.73 -1.56 -2.72; Si -0.41 -3.29 0.64; N -1.92 -2.85 -0.44; Si 2.17 -2.76 -0.61; N 1.00 2.87 -1.94; H -0.17 0.79 -3.69; N 3.49 -1.66 -0.55; Si 2.33 1.88 -2.55"}}, "barrier_to_diffusion_eV": {"r²SCAN+rVV10": 2.28, "rev-vdW-DF2": 2.31, "PBE0-D3(BJ)": 2.11, "r²SCAN": 2.25}, "the_step_across_that_top_in_r²SCAN+rVV10": {"gas's_move_Å": 3.4, "film's_largest_move_Å": 1.5, "smallest_ring_found_that_the_gas_passes_through": "Si₉N₅", "larger_ring_found_around_the_gas_at_the_top": "Si₁₀N₆", "top_above_the_minima_on_its_two_sides,_at_the_relaxations'_settings_eV": [1.4, 1.59]}}}, "notes_on_the_results": {"doubts": ["The gas broke up or bonded to the film in 71 of the learned potential's 1154 relaxations to a site, and in r²SCAN+rVV10's runs at 3 of 54 sites and tops. Those runs are left out. Many starts force it into tight places, so that share isn't a likelihood. Such a reaction could hold it more tightly, or carry it through in another form. A path also has to go round any hop in which it reacts, which can make the barrier far higher.", "Across cell 1's highest top the gas's centre moves only 0.0 Å, so there it only turns or shifts, and a lower path may avoid that.", "The search in cell 1 stopped at its limit, so a lower path is more likely to have been missed there.", "In r²SCAN+rVV10 the gas reacts with the film on its way down from cell 2's highest top. That top is still counted, but the gas wouldn't stay whole on that path.", "The search in cell 2 stopped at its limit, so a lower path is more likely to have been missed there.", "In cell 3, r²SCAN+rVV10 confirmed no saddle at 1 of the path's tops, and slid well aside and below the proposal there, so the value may be too low.", "The search in cell 3 stopped at its limit, so a lower path is more likely to have been missed there.", "In r²SCAN+rVV10 the gas reacts with the film on its way down from cell 4's highest top. That top is still counted, but the gas wouldn't stay whole on that path.", "The search in cell 4 stopped at its limit, so a lower path is more likely to have been missed there.", "The search in cell 5 stopped at its limit, so a lower path is more likely to have been missed there."]}, "run_times": ["r²SCAN+rVV10 relaxation and vibrations of the free gas, in VASP (4 atoms): 650 s on 16 vCPUs (Intel Xeon).", "single points in r²SCAN+rVV10, then rev-vdW-DF2, then r²SCAN, then PBE0-D3(BJ), in VASP, 16 runs (4 to 128 atoms): 165 to 1,879 s each on 16 vCPUs (AMD EPYC, Intel Xeon).", "r²SCAN+rVV10 relaxation of the film alone, in VASP, 11 runs (124 atoms): 188 to 920 s each on 16 vCPUs (AMD EPYC, Intel Xeon).", "the search for sites and paths with the learned potential PET-MAD-S 1.6, 5 runs (128 atoms): 9,077 to 13,212 s each on 16 vCPUs (AMD EPYC, Intel Xeon).", "r²SCAN+rVV10 relaxation of the gas at a site, in VASP, 15 runs (128 atoms): 166 to 874 s each on 16 vCPUs (AMD EPYC, Intel Xeon).", "r²SCAN+rVV10 search for the saddle at a top, in VASP, 40 runs (128 atoms): 357 to 2,742 s each on 16 vCPUs (AMD EPYC, Intel Xeon).", "r²SCAN+rVV10 relaxations from both sides of the highest top, in VASP, 5 runs (128 atoms): 1,037 to 1,479 s each on 16 vCPUs (AMD EPYC, Intel Xeon).", "single points in r²SCAN+rVV10, in VASP, 10 runs (124 atoms): 220 to 408 s each on 16 vCPUs (AMD EPYC, Intel Xeon).", "r²SCAN+rVV10 vibrations of the gas in the held film, in VASP, 10 runs (128 atoms): 991 to 1,974 s each on 16 vCPUs (AMD EPYC, Intel Xeon)."]}